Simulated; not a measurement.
{"formula": "CaSnO3", "space_group": "Pnma", "property": "the elastic constants, and the bulk, shear and Young's moduli", "method": {"name": "small strains, starting from the crystal as relaxed in PBE", "program": "our DFT code", "run_in": "PBE", "as_run": ["Our DFT code strained the relaxed crystal, in PBE."], "in_general": "The cell is strained slightly along each independent direction, its atoms are relaxed, and the elastic constants are read from the stresses, in the ground state's own method and magnetic order. The moduli are Hill's means for a dense polycrystal at 0 K. They say how a perfect crystal gives at first, and nothing of when it yields or breaks. Our DFT code, VASP or ABINIT gives the forces and stresses, and our own scripts fit the constants to them. Outside our DFT code they also relax the atoms, and they correct VASP's stress for its cutoff."}, "notes": ["Our DFT code strained the relaxed crystal, in PBE."], "structure": {"cell": {"a": 5.75, "b": 7.991, "c": 5.574}, "sites": [["Ca", "4c", 0.0538, 0.25, 0.4855], ["Sn", "4a", 0, 0, 0], ["O", "4c", 0.4577, 0.25, 0.6073], ["O", "8d", 0.2003, 0.5564, 0.6967]], "relaxed_in": "PBE", "starting_structure": "a measured one from the Crystallography Open Database"}, "values": {"bulk_modulus_in_GPa": 143, "shear_modulus_in_GPa": 77, "Young's_modulus_in_GPa": 196}, "notes_on_the_results": {"notes": ["Elastic constants in GPa (atoms relaxed under strains of about 1%, x along a and y in the plane of a and b): C₁₁ = 265, C₁₂ = 87.5, C₁₃ = 101, C₂₂ = 241, C₂₃ = 86.1, C₃₃ = 233, C₄₄ = 69.2, C₅₅ = 77.5, C₆₆ = 86.1.", "A polycrystal, by Hill's mean: bulk modulus 143 GPa, shear modulus 77.3 GPa, Young's modulus 196 GPa, Poisson's ratio 0.27."]}, "run_times": {"this_calculation": ["Our DFT code, PBE relaxation in a fixed cell for the elastic constants, 6 runs (20 atoms, 72 k-points): from 7 s to 17 s (both of those: 4 steps) on 16 vCPUs, summing to 61 s.", "Our DFT code, PBE relaxation in a fixed cell for the elastic constants (20 atoms, 72 k-points, 2 steps): 20 s on 4 vCPUs (Intel Xeon).", "Together these used 18 vCPU-minutes."]}}